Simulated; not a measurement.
{"formula": "LaCoGe", "space_group": "P4/nmm", "property": "Bader charges", "method": {"name": "r²SCAN, with Bader's analysis of the density", "program": "our DFT code", "known_error": "In our tests on over 100 crystals, our DFT code's and VASP's mean charges of an element differed by 0.01 e in the median, and by about 0.3 e at most, in perchlorates, where our DFT code's match a calculation with all the electrons."}, "notes": ["Sites are numbered by element in the order of the structure's list, and are given only where an element's atoms differ by 0.05 e or more.", "A range is over the atoms of one site, which the magnetic order or its distortion makes unlike.", "A Bader charge is not an oxidation state: in a salt it's usually smaller, and in an alloy it also counts how the atoms share the space.", "Our own script averages the atoms' charges, and gives any maximum of the density on a bond between two like atoms of a non-metal or metalloid to those atoms.", "Electrons between the atoms, as in an electride, count as an atom's unless the density has a maximum there.", "The remaining notes are on the crystal's structure and ground state.", "r²SCAN puts the magnetic metals Cr, Fe and Co too low in energy beside many of their compounds, so one that has been made can seem unstable, most of all where that element is among its competing phases.", "r²SCAN can give a metal moments that are too large, or that the real one lacks, and can choose the wrong order."], "caution": "The crystal's structure or ground state is in some doubt; see the notes after the results.", "values": {"mean_charges_e": {"La": 1.29, "Co": -0.27, "Ge": -1.02}, "charges_of_unlike_sites_e": {"Ge": {"from": -1.05, "to": -0.99}}, "mean_basin_volumes_Å3": {"La": 24.9, "Co": 14.1, "Ge": 24.5}}, "structure": {"origin_choice": 2, "cell": {"a": 4.319, "c": 6.807}, "sites": [["La", "2c", 0.25, 0.25, 0.3036], ["Co", "2a", 0.75, 0.25, 0], ["Ge", "2c", 0.25, 0.25, 0.8192]], "relaxed_in": "r²SCAN", "starting_structure": "a measured one from the Crystallography Open Database"}, "ground_state": {"method": "r²SCAN", "program": "our DFT code", "energy_above_hull_meV_per_atom": 37, "magnetic_order": "antiferromagnetic"}, "notes_on_the_results": {"notes": ["The remaining notes are on the crystal's structure and ground state.", "In its magnetic order, a distortion shifts atoms by up to 0.05 Å, which is averaged out in the structure that is given."]}, "run_times": {"this_property": ["Our DFT code, r²SCAN single point with Bader charges (24 atoms, 256 k-points, spin-polarised): 4.5 min on 16 vCPUs (AMD EPYC)."]}}